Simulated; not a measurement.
{"formula": "SrNiRuO6", "space_group": "C2", "property": "a calculation that gave no result", "of": {"calculation": "magnetocrystalline anisotropy", "settings": {"functional": "r2SCAN", "self-consistent": false}}, "method": {"name": "magnetocrystalline anisotropy, for the crystal as relaxed in r²SCAN+U (U = 2.4 eV on Ni)", "program": "dft"}, "notes": ["The remaining notes are on the crystal's structure and ground state.", "r²SCAN+U can choose the wrong magnetic order, or give one to a crystal that really has none."], "caution": "The crystal's structure or ground state is in some doubt; see the notes after the results.", "structure": {"cell": {"a": 4.941, "b": 8.76, "c": 5.373, "beta": 91.28}, "sites": [["Sr", "2a", 0, 0, 0], ["Ni", "2b", 0, 0.3349, 0.5], ["Ru", "2b", 0, 0.6626, 0.5], ["O", "4c", 0.1197, 0.4965, 0.3062], ["O", "4c", 0.1898, 0.8134, 0.3028], ["O", "4c", 0.1877, 0.1983, 0.3045]], "relaxed_in": "r²SCAN+U (U = 2.4 eV on Ni)", "starting_structure": "a calculated one from the Alexandria database"}, "ground_state": {"method": "r²SCAN+U", "program": "dft", "energy_above_hull_meV_per_atom": 74, "magnetic_order": "ferromagnetic", "kind_of_order_is_decided_in_this_method": false}, "notes_on_the_results": {"notes": ["The anisotropy is not settled, since second variation couldn't be solved, and self-consistent runs alone aren't made for an order of so low a symmetry. The finest k-mesh has 180 points, with a smearing of 0.05 eV.", "The remaining notes are on the crystal's structure and ground state.", "The magnetic order is undecided, since the lowest states are too close to rank with confidence.", "The crystal has moments on Ru, which has no U, and in our tests on such compounds so narrow a gap in r²SCAN+U was typically a seventh of HSE06's.", "The ground state leaves out spin–orbit coupling, which is strong on Ru, and can change or remove the moments, and with them the order and any gap."]}, "run_times": {"this_calculation": ["r²SCAN single point with force-theorem magnetic anisotropy, stopped by an error (9 atoms, 180 k-points, spin-polarised): 43 s on 16 vCPUs (AMD EPYC).", "r²SCAN single point (9 atoms, 180 k-points, spin-polarised): 57 s on 4 vCPUs (AMD EPYC).", "pymatgen, Ewald sums of magnetic dipoles: 1 s on 4 vCPUs (AMD EPYC).", "Together these used 15 vCPU-minutes."]}}